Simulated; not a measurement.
{"formula": "Y7Zn2Te2", "space_group": "Imm2", "property": "magnetic ground state among collinear orders", "method": {"name": "r²SCAN", "program": "dft", "known_error": "On metals with no moment on V to Ni or in an f shell in our tests, it told rightly whether a magnet has a net moment or is an antiferromagnet in 4 of 7, gave moments to 7 of 18 that have no magnetic order, and made weak magnets' moments several times too large. Its competing phases and elements may have used any of our builds. Put on one zero, their energies agreed within 0.13 meV per atom in nine of ten, but about one magnetic run in fifty ended in another state."}, "notes": ["The moments are spins alone, and a site's is that within a sphere whose radius is about 0.4 of its atom's shortest bond.", "A label such as Y1 counts that element's sites, in the structure's order.", "The values with spin–orbit coupling rest on a further run, with no atom moved and the spins started along c. All the others leave it out.", "The polarisation is averaged over about 0.1 eV."], "caution": "Some of these results are doubtful; see the notes after them.", "values": {"magnetic_order": "ferromagnetic", "kind_of_order_is_decided_in_this_method": false, "net_moment_μB_per_formula_unit": 1.1, "magnetisation_T": 0.042, "site_moments_μB": {"Y1": 0.16, "Y2": [0.21, -0.09], "Y3": [0.23, -0.11], "Y4": [0.14, -0.08], "Zn": [0.02, -0.02]}, "spin_polarisation_at_fermi_level_percent": 15, "with_spin_orbit": {"sizes_of_spin_moments_μB": {"Y": {"from": 0.1, "to": 0.23}}, "net_spin_moment_μB_per_formula_unit": 0.89}, "without_it_on_the_same_k_points": {"sizes_of_spin_moments_μB": {"Y": {"from": 0.1, "to": 0.23}}, "net_spin_moment_μB_per_formula_unit": 0.86}, "list_of_orders": [{"order": "spins opposed in none of the Y2–Y3 pairs at 3.63 Å, all of the Y2–Y2 pairs at 3.85 Å, none of the other Y3–Y3 pairs at 5.66 Å and all of the Y2–Y3 pairs at 5.92 Å", "energy_meV_per_magnetic_atom": -1.6}, {"order": "parallel spins on Y3 with the smaller Y3 opposed (0.2 μB on only 1/5 of the Y)", "energy_meV_per_magnetic_atom": -0.3}, {"order": "parallel spins", "energy_meV_per_magnetic_atom": 0}]}, "structure": {"cell": {"a": 4.112, "b": 15.442, "c": 9.709}, "sites": [["Y", "2a", 0, 0, 0], ["Y", "4d", 0, 0.1258, 0.411], ["Y", "4d", 0, 0.3158, 0.617], ["Y", "4d", 0, 0.3575, 0.2536], ["Zn", "4d", 0, 0.2371, 0.9199], ["Te", "2a", 0, 0, 0.663], ["Te", "2b", 0, 0.5, 0.7597]], "relaxed_in": "r²SCAN", "starting_structure": "a calculated one from the Alexandria database"}, "ground_state": {"method": "r²SCAN", "program": "dft", "energy_above_hull_meV_per_atom": 0}, "notes_on_the_results": {"notes": ["By their coarse meshes of k-points, the list's energies can be several meV off.", "The magnetic order is undecided, since the lowest states are too close to rank with confidence. The values are for one of them. The pairs that Te bridges at over 140° are Y–Te–Y at 6.04 Å (142°). DFT often gives a metal weak moments that the real one lacks, so this one's may not be real.", "This is the lowest state found from 19 collinear starts. The list's distances and energies, per magnetic atom, are from rougher runs with fewer k-points, on the structure relaxed from parallel spins. With the two compared states relaxed and with the full k-points, the lowest of them no longer lies lower. The list leaves out further states, from +4.3 up. The atoms that count as magnetic here are 4/7 of the Y.", "In its magnetic order, a distortion shifts atoms by up to 0.02 Å, which is averaged out in the structure that is given."]}}